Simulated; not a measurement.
{"formula": "TlCrF4", "space_group": "C2/c", "property": "band gap and magnetic moments under pressure", "method": {"name": "r²SCAN+U (U = 1 eV on Cr), from cells of slightly less and more volume with the shape and atoms relaxed, at 0 K", "program": "dft", "known_error": "In our tests of r²SCAN on nine mostly stiff crystals without moments, the gap's dE/d ln V was on average 1.0 eV from the measured one and its dE/dP 7 meV per GPa, though a soft crystal's error per GPa can be many times that, and those tests say nothing of a magnet's slopes."}, "notes": ["The slopes leave out spin–orbit coupling, which can change them.", "The remaining notes are on the crystal's structure and ground state.", "In our tests on five chlorides and bromides, the gap in r²SCAN with a U was up to 1.5 eV too narrow. We have tested no fluoride, whose gap may be several eV too narrow.", "r²SCAN+U can choose the wrong magnetic order, or give one to a crystal that really has none."], "caution": "Some of these results are doubtful; see the notes after them.", "structure": {"cell": {"a": 13.883, "b": 5.204, "c": 5.223, "beta": 111.88}, "sites": [["Tl", "4e", 0, 0.2373, 0.25], ["Cr", "4c", 0.25, 0.25, 0], ["F", "8f", 0.1082, 0.3349, 0.8392], ["F", "8f", 0.2199, 0.0582, 0.2773]], "relaxed_in": "r²SCAN+U (U = 1 eV on Cr)", "starting_structure": "a calculated one, made by putting other elements into a structure from the Materials Project or the Crystallography Open Database and relaxing it with the learned potential PET-OMat"}, "values": {"gap_slope_with_pressure_meV_per_GPa": -9.7, "gap_slope_with_log_volume_eV": 0.44, "least_direct_gap_slope_with_log_volume_eV": null, "log_moment_slope_with_log_volume": 0.02, "hydrostatic_bulk_modulus_GPa": 45.2}, "ground_state": {"method": "r²SCAN+U", "program": "dft", "energy_above_hull_meV_per_atom": 0, "band_gap_eV": 3.1, "band_gap_with_spin_orbit_eV": 3.08, "magnetic_order": "antiferromagnetic"}, "notes_on_the_results": {"notes": ["With 2% less and more volume (steps of 0.02 in ln V), and the shape and atoms relaxed, in the same magnetic order, the pressure changes by +0.96 and −0.85 GPa, which is a bulk modulus of 45.2 GPa. Each 1% of volume changes a by 0.36%, b by 0.31% and c by 0.35%, and the angles too.", "The r²SCAN+U gap changes by −10 meV when squeezed and by +8 meV when stretched, so dE/d ln V is 0.44 eV and dE/dP is −9.7 meV per GPa.", "The least direct gap changes by −17 meV when squeezed and by +6 meV when stretched. Those make no single slope. The squeezed side alone gives a dE/d ln V of 0.85 eV and the stretched side 0.30, and neither counts as a result.", "The integral of the spin density's size, which is 0.51 μB per atom, changes by −0.04% when squeezed and by +0.04% when stretched, so d ln m/d ln V is 0.02.", "A slope of under 1 eV in the volume is within the method's error, so even its sign is unsure.", "The remaining notes are on the crystal's structure and ground state.", "In rougher runs, whose k-points may differ, another magnetic order lies only 2.5 meV per Cr above the one that is given, and has a gap in r²SCAN+U that is about 0.3 eV narrower."]}, "run_times": {"this_property": ["r²SCAN+U relaxation in a fixed cell, 9 runs (12 atoms, 200 k-points, spin-polarised): from 16 s (1 step) to 69 s (4 steps) on 16 vCPUs (Intel Xeon), summing to 6.7 min.", "r²SCAN+U single point with band energies, 3 runs (12 atoms, 200 k-points, bands at 108 k-points, spin-polarised): 16 to 24 s each on 16 vCPUs (Intel Xeon), summing to 62 s.", "Together these used 2.1 vCPU-hours."]}}